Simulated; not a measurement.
{"formula": "SnGeO3", "space_group": "R-3", "property": "Seebeck coefficient against doping and temperature", "of": {"carriers": "electrons"}, "method": {"name": "Boltzmann equation at a constant relaxation time, on r²SCAN's bands with spin–orbit coupling and without rVV10", "program": "The DFT code and BoltzTraP2 26.3.1"}, "notes": ["BoltzTraP2 interpolated the bands from 281 k-points that symmetry leaves distinct, and misses further points near the edges by about 1 meV.", "Each mass is that of one parabolic band with as many electrons and the same conductivity or Seebeck coefficient.", "The values without an axis are for grains of all orientations side by side.", "While one sign of carrier conducts, the coefficient depends on how the relaxation time changes with energy, and not on its length. The second set of values has scattering in proportion to the density of states, which in doped crystals missed measurements by more, nearly always falling short, and sometimes had the wrong sign.", "The highest power factor is sought among the dopings of 10¹⁷ to 10²¹ per cm³ that give the coefficient the carriers' own sign, and leave the Fermi level within 0.5 eV of the gap.", "Doping only moves the Fermi level in the static crystal's bands, which is crude at 10²¹ per cm³. Phonon drag and polarons are left out, and whether the crystal can be so doped or so heated isn't calculated.", "The remaining notes are on the crystal's structure and ground state.", "The gap in r²SCAN+rVV10 is typically 20 to 30% too narrow, by our tests."], "caution": "Some of these results are doubtful; see the notes after them.", "values": {"net_doping_per_cm3": [1e+18, 1e+19, 1e+20, 1e+21], "seebeck_coefficient_microvolt_per_K": {"300 K": [-637, -439, -242, -64], "600 K": [-699, -501, -303, -111], "900 K": [-734, -536, -338, -142]}, "seebeck_coefficient_with_scattering_by_density_of_states_microvolt_per_K": {"300 K": [-624, -426, -232, -60], "600 K": [-692, -494, -296, -106], "900 K": [-726, -528, -330, -133]}, "seebeck_coefficient_by_axis_microvolt_per_K": {"a": {"300 K": [-638, -440, -242, -63], "600 K": [-699, -501, -303, -111], "900 K": [-734, -536, -337, -141]}, "c": {"300 K": [-632, -434, -238, -65], "600 K": [-699, -501, -303, -115], "900 K": [-740, -542, -344, -152]}}, "conductivity_over_relaxation_time_1e18_per_ohm_m_s": {"300 K": [0.029, 0.29, 2.9, 28], "600 K": [0.028, 0.28, 2.8, 27], "900 K": [0.027, 0.27, 2.7, 27]}, "conductivity_over_relaxation_time_by_axis_1e18_per_ohm_m_s": {"a": {"300 K": [0.039, 0.39, 3.9, 38], "600 K": [0.038, 0.38, 3.8, 37], "900 K": [0.037, 0.37, 3.7, 36]}, "c": {"300 K": [0.0076, 0.076, 0.74, 7.0], "600 K": [0.0072, 0.072, 0.72, 7.0], "900 K": [0.0071, 0.071, 0.71, 7.0]}}, "fermi_level_above_the_conduction_band_bottom_eV": {"300 K": [-0.13, -0.07, -0.01, 0.12], "600 K": [-0.31, -0.19, -0.07, 0.11], "900 K": [-0.5, -0.32, -0.14, 0.09]}, "conductivity_mass_in_electron_masses": {"300 K": [0.98, 0.98, 0.98, 1.0], "600 K": [1.0, 1.0, 1.0, 1.0], "900 K": [1.0, 1.0, 1.0, 1.1]}, "seebeck_mass_in_electron_masses": {"300 K": [3.0, 3.0, 2.9, 2.2], "600 K": [2.5, 2.5, 2.4, 2.0], "900 K": [2.2, 2.2, 2.1, 1.9]}, "highest_power_factor_over_relaxation_time_1e10_W_per_m_K2_s": {"300 K": 19, "600 K": 38, "900 K": 55}, "doping_at_that_power_factor_per_cm3": {"300 K": 3e+20, "600 K": 5e+20, "900 K": 7e+20}, "seebeck_coefficient_at_that_power_factor_microvolt_per_K": {"300 K": -164, "600 K": -169, "900 K": -171}, "gap_of_these_bands_eV": 2.32}, "structure": {"cell": {"a": 4.924, "c": 20.861}, "sites": [["Sn", "6c", 0, 0, 0.1055], ["Ge", "6c", 0, 0, 0.3332], ["O", "18f", 0.0005, 0.3638, 0.0499]], "relaxed_in": "r²SCAN+rVV10", "starting_structure": "a calculated one from the Open Quantum Materials Database"}, "ground_state": {"method": "r²SCAN+rVV10", "program": "dft", "energy_above_hull_meV_per_atom": 22, "magnetic_order": "none"}, "notes_on_the_results": {"notes": ["The bands have a gap of 2.32 eV, against a gap of 2.33 eV without spin–orbit coupling.", "Within 0.3 eV of their bottom, the conduction bands have minima at a point near k = (0.33, 0.29, 0.4) (4 valleys). Here k is in the reciprocal axes of the conventional cell. Valleys with a barrier of under 15 meV between them count as one.", "The remaining notes are on the crystal's structure and ground state.", "Only estimates put some other structures of this formula higher, so one may still be lower. They rest partly on a stored DFT result in the DFT code's r²SCAN, shifted by a fit to the scale of the DFT code's r²SCAN+rVV10, and partly on structures that a learned potential relaxed, and DFT didn't."], "on_the_method": {"known_error": "In our only tests with gaps over 1 eV in r²SCAN, on three oxides and TiCoSb, whose gaps reach 2.2 eV, it fell short of all 14 measured coefficients, typically by a third."}}, "run_times": {"this_property": ["r²SCAN single point (10 atoms, 81 k-points): 12 s on 4 vCPUs (AMD EPYC 7R43).", "r²SCAN single point (10 atoms, 320 k-points): 3 s on one H100 GPU.", "r²SCAN single point with band energies, 3 runs (10 atoms, 81 k-points): from 7 s (bands at 41 k-points) to 18 s (bands at 69 k-points) on 4 vCPUs, summing to 34 s.", "r²SCAN+SOC single point with band energies (10 atoms, 81 k-points, bands at 56 k-points): 26 s on 4 vCPUs (Intel Xeon 6975P-C).", "r²SCAN+SOC single point with band energies, 2 runs (10 atoms, 81 k-points): 8 s (bands at 93 k-points) and 20 s (bands at 172 k-points) on 16 vCPUs.", "BoltzTraP2, band interpolation and Boltzmann transport (10 atoms, 3 bands, 281 irreducible k-points): 6 s on 4 vCPUs (Intel Xeon).", "BoltzTraP2, band interpolation and search for valleys (10 atoms, 3 bands, 281 irreducible k-points): 4 s on 4 vCPUs (Intel Xeon).", "Together these used 13 vCPU-minutes and 3 s of an H100."]}}